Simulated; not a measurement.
{"formula": "V2Cr2Al", "space_group": "C2/m", "property": "band gap", "method": {"name": "HSE06, without phonons or spin–orbit coupling", "program": "dft", "known_error": "In our tests HSE06 closed several narrow gaps, of up to 0.3 eV, and an optical one of 0.75 eV. A zero can also be false where the real crystal has a lower symmetry."}, "notes": ["The remaining notes are on the crystal's structure and ground state.", "r²SCAN puts the magnetic metals Cr, Fe and Co too low in energy beside many of their compounds, so one that has been made can seem unstable, most of all where that element is among its competing phases.", "r²SCAN can give a metal moments that are too large, or that the real one lacks, and can choose the wrong order.", "r²SCAN's large moments on V made several metals' volumes over 5% too large in our tests."], "caution": "The crystal's structure or ground state is in some doubt; see the notes after the results.", "values": {"band_gap_eV": 0.0}, "structure": {"cell": {"a": 12.575, "b": 4.226, "c": 2.604, "beta": 95.08}, "sites": [["V", "4i", 0.3952, 0, 0.5419], ["Cr", "4i", 0.2032, 0, 0.8054], ["Al", "2a", 0, 0, 0]], "relaxed_in": "r²SCAN", "starting_structure": "a calculated one from the Alexandria database"}, "ground_state": {"method": "r²SCAN", "program": "dft", "energy_above_hull_meV_per_atom": 111, "band_gap_eV": 0.0, "magnetic_order": "antiferromagnetic"}, "notes_on_the_results": {"notes": ["The bands touch, cross or nearly do, so any gap is under 0.05 eV.", "The band edges aren't followed once the gap has closed, so how far the bands overlap or have crossed is unknown.", "The remaining notes are on the crystal's structure and ground state.", "Another structure of this formula, one from Alexandria in space group R-3m, lies 30 meV per atom below the crystal."]}, "run_times": {"this_property": ["HSE06 single point with band energies, 3 runs (10 atoms, 135 k-points, spin-polarised): from 54 s (bands at 15 k-points) to 64 s (bands at 11 k-points) on 16 vCPUs (Intel Xeon), summing to 2.9 min.", "HSE06 single point (10 atoms, 135 k-points, spin-polarised): 42 s on 16 vCPUs (Intel Xeon).", "Together these used 58 vCPU-minutes."]}}